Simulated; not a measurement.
{"formula": "ZnNiHfO4", "space_group": "Imma", "property": "refractive index and optical absorption", "method": {"name": "r²SCAN+U by independent particles, moved to HSE06's gap, without excitons, local fields, phonons or spin–orbit coupling", "program": "dft", "known_error": "We have no test on magnets, and in our tests on 54 other crystals with direct gaps over 1.2 eV, it missed the refractive index measured below the gap by 3% on average."}, "notes": ["In a magnet one shift for all transitions is crude, and those within an ion's own shell, which colour many such crystals, are missing.", "The onsets share the error of HSE06's gap. In our tests on 44 magnetic insulators of 3d metals, HSE06 missed the measured gap, mostly an edge of absorption, by 0.7 eV on average, and was usually too wide.", "The remaining notes are on the crystal's structure and ground state.", "In our tests on oxides of divalent Mn or Ni, the gap in r²SCAN with a U was mostly too narrow, by up to 1.8 eV.", "r²SCAN+U can choose the wrong magnetic order, or give one to a crystal that really has none."], "values": {"refractive_index_at_long_wavelengths": 2.0, "electronic_permittivity": 3.99, "refractive_index_at_589_nm": 2.04, "refractive_index_at_589_nm_by_polarisation": {"along a": 2.0, "along b": 2.06, "along c": 2.05}, "birefringence_at_long_wavelengths": 0.062, "birefringence_at_589_nm": 0.065, "abbe_number": 37, "onset_of_direct_absorption_at_1_per_μm_eV": 4.98, "onset_above_band_gap_eV": 0.82, "onset_of_direct_absorption_at_10_per_μm_eV": 5.3, "direct_absorption_at_589_nm_per_μm": 0, "efficiency_of_an_ideal_solar_cell_0.5_μm_thick_by_direct_absorption_percent": 0.0}, "structure": {"cell": {"a": 5.993, "b": 6.284, "c": 8.55}, "sites": [["Zn", "4e", 0, 0.25, 0.6359], ["Ni", "4c", 0.25, 0.25, 0.25], ["Hf", "4a", 0, 0, 0], ["O", "8h", 0, 0.0179, 0.2414], ["O", "8i", 0.2306, 0.25, 0.0014]], "relaxed_in": "r²SCAN+U (U = 2.4 eV on Ni)", "starting_structure": "a calculated one from the Alexandria database"}, "ground_state": {"method": "r²SCAN+U", "program": "dft", "energy_above_hull_meV_per_atom": 65, "magnetic_order": "antiferromagnetic"}, "notes_on_the_results": {"notes": ["Every transition is moved up by 1.05 eV, which makes the least direct gap 4.17 eV, as in HSE06. That is also its band gap, to within 0.02 eV.", "The transition across r²SCAN+U's least direct gap is forbidden or nearly so: its Kane energy 2|p|²/m is under 0.01 eV. The first transition at that point whose mean Kane energy is 1 eV or more lies 0.91 eV higher.", "Direct absorption that is under 1 per μm, but can still matter in a thick piece, begins at the least direct gap of 4.17 eV.", "Some polarisation reaches 1 per μm at 4.73 eV, and at 5.02 eV all of them do, a spread of 0.29 eV. By axis, it is first reached at 4.73 eV along a, 5.02 eV along b and 5.02 eV along c. In between, the strongest absorption falls back to 1.4 per μm, at 5.02 eV.", "Up to 11 eV, the mean ε₂, smoothed by 0.1 eV, has peaks of 4.4 at 7.3 eV and 4.6 at 8.0 eV."]}, "run_times": {"this_property": ["HSE06 single point with band energies (28 atoms, 24 k-points, bands at 2 k-points, spin-polarised): 1.7 min on 16 vCPUs (AMD EPYC).", "r²SCAN+U single point with independent-particle optics (28 atoms, 144 k-points, 72-point k-mesh for the optics, 274 bands, k·p interpolation between the k-points, spin-polarised): 2.4 min on 16 vCPUs (AMD EPYC).", "r²SCAN+U single point with independent-particle optics (28 atoms, 144 k-points, 1 k-point for the optics, 82 empty bands, spin-polarised): 86 s on 16 vCPUs (AMD EPYC).", "Together these used 89 vCPU-minutes."]}}